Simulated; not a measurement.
{"formula": "ZrTaC2", "space_group": "R-3m", "property": "surface energy and work function", "of": {"face": "(1 0 -1 4)", "termination": "ZrTaC2, with ZrTaC2 at 2.29 Å beneath it as cut"}, "method": {"name": "r²SCAN on a slab", "program": "dft", "known_error": "In our r²SCAN tests, work functions were 0.2 eV too low on average and up to 0.7 (37 faces of 16 crystals), and five elements' mean surface energies within 21% of measurement; compounds' are untested."}, "notes": ["The surface stress is rough: in our test on one face of a metal, it went from 0.8 to 1.9 N/m with the mesh and the thickness.", "The slab is bare and stoichiometric. A learned potential (PET-OMat) chose its cut and starting positions, from which r²SCAN relaxed it. A reconstruction may have been missed, and no other thickness was tried.", "The values leave out spin–orbit coupling."], "values": {"surface_energy_J_per_m2": 1.67, "work_function_eV": 3.44, "tensile_surface_stress_averaged_over_directions_N_per_m": 3.6, "outer_atoms_move_out_from_slab_middle_A": {"C": 0.01, "Ta": -0.17, "Zr": -0.05}}, "structure": {"cell": {"a": 3.23, "c": 15.917}, "sites": [["Zr", "3a", 0, 0, 0], ["Ta", "3b", 0, 0, 0.5], ["C", "6c", 0, 0, 0.2452]], "relaxed_in": "r²SCAN", "starting_structure": "a calculated one from the Materials Project", "slab": {"atoms": 28, "thickness_A": 16.0, "surface_cell": {"a": 3.23, "b": 6.49, "gamma": 90.0}}}, "ground_state": {"method": "r²SCAN", "program": "dft", "energy_above_hull_meV_per_atom": 0, "magnetic_order": "none"}, "notes_on_the_results": {"notes": ["The cut breaks 19.1 Zr–Ta (3.24 Å), 9.5 Ta–C (2.25 Å), 9.5 Ta–Ta (3.23 Å), 9.5 Zr–C (2.33 Å) and 9.5 Zr–Zr (3.23 Å) bonds per nm², for the two new faces together."]}, "run_times": {"this_property": ["The learned potential PET-OMat, first guess at the structure, which DFT may not use (4 atoms): 10 s on 4 vCPUs (AMD EPYC).", "The learned potential PET-OMat, screening and relaxations of candidate slabs, 3 runs (at most 112 atoms): from 26 s (1 face) to 95 s (13 faces) on 16 vCPUs (AMD EPYC), summing to 2.5 min.", "r²SCAN relaxation in a fixed cell (28 atoms, 72 k-points, cell with vacuum, 5 steps): 66 s on 16 vCPUs (Intel Xeon).", "r²SCAN single point (28 atoms, 153 k-points, cell with vacuum): 19 s on 16 vCPUs (Intel Xeon).", "r²SCAN single point (4 atoms, 4,437 k-points): 56 s on 4 vCPUs (Intel Xeon Platinum 8375C).", "r²SCAN relaxation in a fixed cell, 3 runs (cell with vacuum): from 26 s (24 atoms, 84 k-points, 5 steps) to 80 s (24 atoms, 84 k-points, 8 steps) on 16 vCPUs, summing to 3.0 min.", "r²SCAN single point, 5 runs: from 25 s (8 atoms, 2,210 k-points) to 1.7 min (48 atoms, 90 k-points, cell with vacuum) on 16 vCPUs (AMD EPYC), summing to 4.0 min.", "r²SCAN single point (4 atoms, 4,080 k-points): 39 s on 4 vCPUs (AMD EPYC).", "Together these used 3.0 vCPU-hours.", "These runs were for 4 cuts of its faces together."]}}